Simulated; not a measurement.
{"formula": "TiPdAuAl", "space_group": "F-43m", "property": "Mössbauer parameters", "of": {"nucleus": "197Au"}, "method": {"name": "r²SCAN", "program": "dft", "known_error": "In our tests on ten salts, and no alloy, its splittings missed the measured ones by 0.4 mm/s on average, and by as much where they were small."}, "notes": ["The parameters are for atoms at rest. They are calculated with harder PAW data than usual. Velocities are for the γ ray of 77.3 keV.", "The line was fitted to shifts from −1.47 to +2.45 mm/s, so one outside that range may be further off.", "The values leave out spin–orbit coupling."], "structure": {"cell": {"a": 6.31}, "sites": [["Ti", "4a", 0, 0, 0], ["Pd", "4c", 0.25, 0.25, 0.25], ["Au", "4d", 0.75, 0.75, 0.75], ["Al", "4b", 0.5, 0.5, 0.5]], "relaxed_in": "r²SCAN", "starting_structure": "a calculated one from the Alexandria database"}, "values": {"sites": {"Au": {"isomer_shift_mm_per_s": null, "quadrupole_splitting_mm_per_s": 0}}}, "ground_state": {"method": "r²SCAN", "program": "dft", "energy_above_hull_meV_per_atom": 78, "magnetic_order": "none"}, "notes_on_the_results": {"notes": ["At Au the isomer shift comes out as +4.39 mm/s.", "By Löwdin's projections, Au's d orbitals hold 9.55 electrons. These counts move charge from anions to cations, so they compare only between sites with like neighbours, and to about 0.03 electron.", "The isomer shift is against a source in Pt, from the density at the nucleus by a straight line that is fitted to the measured shifts of 12 sites. It misses those by nearly a fifth of their range, so the shift isn't given as a value."]}, "run_times": {"this_property": ["r²SCAN single point with electric field gradients, 2 runs (4 atoms, 800 eV cutoff): 22 s (18×18×18 k-mesh) and 1.7 min (25×25×25 k-mesh) on 4 vCPUs (Intel Xeon).", "r²SCAN single point (4 atoms, 15×15×15 k-mesh): 11 s on 4 vCPUs (AMD EPYC).", "Together these used 8.9 vCPU-minutes."]}}